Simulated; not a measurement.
{"formula": "C12H16Cl2O2", "space_group": "P2_1/c", "property": "effective masses", "method": {"name": "r²SCAN+rVV10 without spin–orbit coupling or phonons, as the bare bands' conductivity masses, averaged over each edge's carriers at 300 K", "program": "The DFT code and BoltzTraP2 26.3.1"}, "notes": ["A carrier's mass is the harmonic mean over directions.", "The distance to the next band is the least at one k-point, among the states within 0.1 eV of the edge.", "Values are capped at 50 mₑ. A heavier mass is only rough, and the interpolation's noise can make it far too light.", "Coordinates of k are in the reciprocal axes of the conventional cell.", "The remaining notes are on the crystal's structure and ground state.", "In a crystal of molecules, the gap in r²SCAN+rVV10 was typically 35 to 45% narrower than by G₀W₀ in our tests."], "structure": {"cell": {"a": 4.908, "b": 8.159, "c": 15.073, "beta": 94.56}, "sites": [["C", "4e", 0.0113, 0.2036, 0.4369], ["C", "4e", 0.0249, 0.5498, 0.2096], ["C", "4e", 0.1606, 0.1218, 0.3652], ["C", "4e", 0.3143, 0.6101, 0.4574], ["C", "4e", 0.3252, 0.591, 0.5498], ["C", "4e", 0.4892, 0.519, 0.4087], ["H", "4e", 0.0868, -0.0043, 0.2382], ["H", "4e", 0.1119, 0.6147, 0.0291], ["H", "4e", 0.1571, 0.2396, 0.9864], ["H", "4e", 0.1687, 0.6407, 0.2381], ["H", "4e", 0.1697, 0.6927, 0.4228], ["H", "4e", 0.2911, 0.2118, 0.3353], ["H", "4e", 0.296, 0.0276, 0.3957], ["H", "4e", 0.4821, 0.5309, 0.3369], ["O", "4e", 0.1655, 0.6748, 0.6042], ["Cl", "4e", 0.2327, 0.1155, 0.67]], "relaxed_in": "r²SCAN+rVV10", "starting_structure": "a measured one from the Crystallography Open Database"}, "values": {"electron_mass_mₑ": 9.0, "electron_masses_by_direction_mₑ": {"at 2° from a": 4.7, "along b": 9.0, "at 2° from the normal to the ab plane": "over 50"}, "electron_density_of_states_mass_mₑ": 11, "effective_density_of_conduction_states_at_300_K_per_cm3": 9e+20, "conduction_bottom_at": "zone-boundary point k = (0, 0.5, 0.5)", "distance_to_the_next_conduction_band_eV": 0.0, "hole_mass_mₑ": 9.6, "hole_masses_by_direction_mₑ": {"along a": 3.5, "along b": 41, "normal to the ab plane": "over 50"}, "hole_density_of_states_mass_mₑ": 11, "effective_density_of_valence_states_at_300_K_per_cm3": 8.9e+20, "valence_top_at": "zone-boundary point k = (0.5, 0, 0)", "distance_to_the_next_valence_band_eV": 0.0}, "ground_state": {"method": "r²SCAN+rVV10", "program": "dft", "energy_above_hull_meV_per_atom": 174, "magnetic_order": "none"}, "notes_on_the_results": {"notes": ["Electrons, whose edge lies at the zone-boundary point k = (0, 0.5, 0.5): 4.72 mₑ at 2° from a, 9.03 along b and 100 at 2° from the normal to the ab plane, with a harmonic mean of 9.02. Their density-of-states mass, with all bands and valleys, is 10.9 mₑ. Two bands meet at the edge, to within 5 meV.", "Holes, whose edge lies at the zone-boundary point k = (0.5, 0, 0): 3.48 mₑ along a, 41.0 along b and 1300 normal to the ab plane, with a harmonic mean of 9.59. Their density-of-states mass, with all bands and valleys, is 10.8 mₑ. At the edge's own wavevector, the next band lies 0.01 eV lower. Among the states within 0.1 eV of the edge, that vertical distance falls to zero."], "on_the_method": {"known_error": "We have no test on crystals of molecules or on bands as narrow as its electrons' and holes', whose masses depend strongly on the functional, and whose real carriers often hop as small polarons."}}, "run_times": {"this_property": ["r²SCAN+rVV10 single point with band energies, 6 runs (64 atoms, 16 k-points): from 7 s (bands at 1 k-point) to 59 s (bands at 320 k-points) on 16 vCPUs (AMD EPYC), summing to 2.8 min.", "BoltzTraP2, band interpolation and Boltzmann transport (64 atoms, 4 bands, 235 irreducible k-points): 2 s on 4 vCPUs (AMD EPYC).", "Together these used 45 vCPU-minutes."]}}